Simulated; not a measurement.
{"series": "The residual resistivity of CoSi2 (fluorite) with C between the sites (begun at the place that a DFT search chose)", "what_changes": "their number", "about": "These values are gathered from the members' own records, and the series may have further members that aren't given here. A pair of members is compared in the methods that have both. The methods disagree on it if two put it in opposite orders, each by more than any stated margin, and it's otherwise too close to tell if one is within that margin. Signs are counted likewise. A percentage is null where the mean size is within the margin. Agreement between methods doesn't show that they're right.", "quantities": [{"quantity": "the residual resistivity, in µΩ·cm", "methods_and_checks": ["The Kubo–Greenwood formula on plane-wave DFT in VASP, with our own extrapolation from an added scattering rate η to none, in three random supercells of about 200 sites, with their atoms at rest after relaxations by a learned potential and then PBEsol. The cells' scatter leaves a value unsure by several per cent or more, in all the methods alike, so close members' order is unsure. We didn't calculate whether a crystal would hold so much disorder. We compared about 680 of our results with about 3 defects for each 100 sites, in PBEsol, with the dilute limit by another method and program, which they needn't match exactly. In hosts with ample carriers, about 530 defects with no spin gave a median of 0.99 times that limit, with four fifths between 0.78 and 1.22 times, and all between 0.3 and 2.5. Another 70 weak scatterers, whose limit is under 5 µΩ·cm, gave 0.8 to 2.3 times, and 34 that were run with spin 0.2 to 1.9. In semimetals and other hosts with few carriers, 46 gave 0.1 to 3.3 times. That leaves out the cases that we call unresolved and ten whose guests lay in another place, and no larger amount was compared. The functionals share these errors, so their spread is no bound on them. This method narrowly passed its lab check on crystals. r²SCAN (or PBEsol, for three with moments) was off by a factor of 1.32 on average, where our limit for passing is 1.35, against the measured residual resistivities of 21 crystals with 2 to 26% of vacancies or solutes. It gave 0.6 to 1.3 times the measured value, but 3.5 times for one nitride whose perfect crystal is unstable. It put in the right order all ten pairs that differ only in amount, and whose measured values differ by over 20%. None had interstitials or exchanged atoms, and none was of NiAl, TiN, Ru, Mo, Rh or Ir."], "members": [{"member": "2.9 for each 100 of all its sites", "r²SCAN": 29.2, "PBEsol": 28.1, "LDA": 27.6}, {"member": "5.8 for each 100 of all its sites", "r²SCAN": 57.8, "PBEsol": 57.3, "LDA": 56.8}, {"member": "12.1 for each 100 of all its sites", "note": "In the relaxation up to 13 of a cell's atoms on sites moved by over 0.6 Å, so many of its defects may have changed their form, and the name says only how they began. Up to 4 of a cell's light atoms ended within 1.6 Å of another, and so are bonded to each other. A relaxation stopped early, with forces of up to 0.23 eV/Å and pressures of up to 0.2 GPa.", "PBEsol": 142.0, "r²SCAN": 150.0, "LDA": 140.0}], "agreement": {"margin": 2.0, "all methods": {"on_each_member's_sign": {"agree": 3, "disagree": 0}, "on_each_pair's_order": {"agree": 3, "disagree": 0}}, "PBEsol against r²SCAN": {"on_each_member's_sign": {"agree": 3, "disagree": 0}, "on_each_pair's_order": {"agree": 3, "disagree": 0}, "mean_difference": -3.2, "mean_absolute_difference_as_percent_of_the_mean_size": 4.1, "mean_absolute_difference_in_changes_between_members_as_percent_of_their_mean_size": 6.2}, "LDA against r²SCAN": {"on_each_member's_sign": {"agree": 3, "disagree": 0}, "on_each_pair's_order": {"agree": 3, "disagree": 0}, "mean_difference": -4.2, "mean_absolute_difference_as_percent_of_the_mean_size": 5.3, "mean_absolute_difference_in_changes_between_members_as_percent_of_their_mean_size": 7.5}}}]}